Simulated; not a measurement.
{"formula": "Cs2LaPrSe4", "space_group": "P2/m", "property": "refractive index and optical absorption", "method": {"name": "r²SCAN+rVV10 by independent particles, moved to HSE06's gap, without excitons, local fields, phonons or spin–orbit coupling", "program": "our DFT code", "known_error": "We have no test with 4f electrons held in the core, and in our tests on 54 other crystals with direct gaps over 1.2 eV, it missed the refractive index measured below the gap by 3% on average."}, "notes": ["The 4f electrons of Pr are held in the core, so every transition from or to them is missing, and the real crystal can absorb light below these onsets. r²SCAN+rVV10 misplaces the f levels of La, so the transitions from or to them are unreliable.", "The onsets share the error of HSE06's gap. In our tests on six semiconductors with 4f electrons in the core, HSE06's gap was narrower than the measured one, mostly an edge of absorption, by 0.35 eV on average and by up to 0.6.", "The remaining notes are on the crystal's structure and ground state.", "Pr is calculated as trivalent, with its 4f electrons held in the core, so their moment and levels are left out. Its PAW file is pslibrary's, regenerated with an added f projector that was set by agreement with VASP.", "The gap in r²SCAN+rVV10 is usually too narrow, but the 4f levels that are left out, above all Pr's and Tb's, can really lie inside a wide gap, and make the real one narrower still."], "values": {"refractive_index_at_long_wavelengths": 2.26, "electronic_permittivity": 5.11, "refractive_index_at_589_nm": 2.42, "refractive_index_at_589_nm_by_polarisation": {"perpendicular to the ab plane": 2.33, "along a": 2.46, "along b": 2.46}, "birefringence_at_long_wavelengths": 0.092, "birefringence_at_589_nm": 0.129, "abbe_number": null, "onset_of_direct_absorption_at_1_per_μm_eV": 3.08, "onset_above_band_gap_eV": 0.34, "onset_of_direct_absorption_at_10_per_μm_eV": 3.24, "direct_absorption_at_589_nm_per_μm": 0, "efficiency_of_an_ideal_solar_cell_0.5_μm_thick_by_direct_absorption_percent": 3.7}, "structure": {"cell": {"a": 7.655, "b": 4.419, "c": 8.716, "beta": 107.02}, "sites": [["Cs", "1a", 0, 0, 0], ["Cs", "1e", 0.5, 0.5, 0], ["La", "1f", 0, 0.5, 0.5], ["Pr", "1g", 0.5, 0, 0.5], ["Se", "2m", 0.2333, 0, 0.6936], ["Se", "2n", 0.2708, 0.5, 0.3066]], "relaxed_in": "r²SCAN+rVV10", "starting_structure": "a calculated one from the Alexandria database"}, "ground_state": {"method": "r²SCAN+rVV10", "program": "our DFT code", "energy_above_hull_meV_per_atom": 1, "magnetic_order_without_4f_moments": "none"}, "notes_on_the_results": {"notes": ["Every transition is moved up by 0.46 eV, which makes the least direct gap 2.74 eV, as in HSE06. That is also its band gap, to within 0.02 eV.", "The transition across r²SCAN+rVV10's least direct gap, at Γ, is weak: its Kane energy 2|p|²/m is 0.04 eV, as a mean over polarisations. That is summed over the 2 transitions within about 0.03 eV of the lowest. The first transition at that point whose mean Kane energy is 1 eV or more lies 0.38 eV higher.", "Direct absorption that is under 1 per μm, but can still matter in a thick piece, begins at the least direct gap of 2.74 eV.", "The polarisations' onsets lie close together: their spread, from where one reaches 1 per μm to where all do, is 0.03 eV.", "Up to 10 eV, the mean ε₂, smoothed by 0.1 eV, has peaks of 5.5 at 3.9 eV and 8.8 at 6.9 eV.", "The mean index rises by 0.1486 from 656 to 486 nm, for an Abbe number of 9.5, which doesn't count, since the crystal absorbs at or near those wavelengths.", "Sunlight (AM1.5G) offers 3.7 mA/cm² above the band gap of 2.73 eV, of which a film 500 nm thick on a mirror, with no reflection at its front, absorbs 1.7. With only the radiative loss of a perfect absorber with that gap, a film's efficiency would be 3.7%."]}, "run_times": {"this_property": ["Our DFT code, HSE06 single point with band energies (8 atoms, 45 k-points, bands at 6 k-points): 3.0 min on 16 vCPUs (Intel Xeon).", "Our DFT code, r²SCAN+rVV10 single point with independent-particle optics (8 atoms, 72 k-points, 36-point k-mesh for the optics, 118 bands, k·p interpolation between the k-points): 71 s on 4 vCPUs (Intel Xeon).", "Our DFT code, r²SCAN+rVV10 single point with independent-particle optics (8 atoms, 72 k-points, 1 k-point for the optics, 34 empty bands): 39 s on 4 vCPUs (Intel Xeon).", "Together these used 55 vCPU-minutes."]}}